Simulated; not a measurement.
{"formula": "Tl2Hg3Br8", "space_group": "C2/m", "property": "orbital make-up of the electronic states", "method": {"name": "r²SCAN+rVV10, with Löwdin's projections of the states", "program": "our DFT code", "known_error": "In our tests on 61 crystals, our DFT code and VASP agreed within 0.05 eV on a centre and 1 point on a share nine times in ten, but another choice of orbitals often changes a share by 10 to 60% of itself, and typically moves a centre by 0.1 eV, or by 0.3 for an early metal's d and 0.7 for a metal's p."}, "notes": ["Our DFT code projects the states on free atoms' orbitals, made orthogonal by Löwdin's method, and our own script averages over energy, so counts and shares are approximate.", "A shell's centre is the mean energy of the middle 80% of its filled states, over all its element's atoms, and its marks are the means around their 10% and 90% points. Its count includes its share of the bonds, so a formally empty shell has one too.", "Energies are from the valence-band top, and states are counted down to −17 eV. A shell may have gaps between its marks, so its centre is a mean and needn't be a level. Weight in a distant band can pull a mark far out, and the centre too.", "The shares of the highest filled and the lowest empty state are means over any states that are degenerate with them. Those within 0.3 eV can differ, since a flatter band nearby can outweigh that state.", "These states are calculated without spin–orbit coupling, which would split Br 4p, Hg 5d and Tl 6p.", "The remaining notes are on the crystal's structure and ground state.", "Without spin–orbit coupling, the gap in r²SCAN+rVV10 of a halide of Tl or Pb is typically about 10% too narrow."], "caution": "Some of these results are doubtful; see the notes after them.", "values": {"filled_shells": {"Tl 6s": {"electrons_per_atom": 2.0, "centre_eV": -3.34, "lower_mark_eV": -4.7, "upper_mark_eV": -0.3}, "Tl 6p": {"electrons_per_atom": 0.8, "centre_eV": null, "lower_mark_eV": null, "upper_mark_eV": -1.0}, "Hg 5d": {"electrons_per_atom": 9.9, "centre_eV": -5.84, "lower_mark_eV": -6.4, "upper_mark_eV": -4.6}, "Br 4p": {"electrons_per_atom": 5.5, "centre_eV": -1.61, "lower_mark_eV": -4.1, "upper_mark_eV": -0.5}}, "shares_within_0.3_eV_of_the_valence_band_top_percent": {"Br 4p": 75, "Tl 6s": 19, "Hg 5d": 4, "Tl 6p": 1, "the rest": 1}, "shares_within_0.3_eV_of_the_conduction_band_bottom_percent": {"Br 4p": 34, "Tl 6p": 13, "Hg 5d": 2, "Tl 6s": 1, "the rest": 50}, "shares_of_the_highest_filled_state_percent": {"Br 4p": 72, "Tl 6s": 22, "Hg 5d": 5, "the rest": 1}, "shares_of_the_lowest_empty_state_percent": {"Br 4p": 32, "Tl 6p": 15, "Hg 5d": 2, "Tl 6s": 1, "the rest": 51}}, "structure": {"cell": {"a": 15.034, "b": 10.808, "c": 5.724, "beta": 106.36}, "sites": [["Tl", "4i", 0.2707, 0, 1.0302], ["Hg", "2a", 0, 0, 0], ["Hg", "4h", 0, 0.3084, 0.5], ["Br", "4i", 0.12, 0, 0.3951], ["Br", "4i", 0.3913, 0, 0.618], ["Br", "8j", 0.1129, 0.2384, 0.8956]], "relaxed_in": "r²SCAN+rVV10", "starting_structure": "a calculated one from the Alexandria database"}, "ground_state": {"method": "r²SCAN+rVV10", "program": "our DFT code", "energy_above_hull_meV_per_atom": 46, "magnetic_order": "none"}, "notes_on_the_results": {"notes": ["Part of Tl 6p lies far down, among the s bands, which pull its lower mark down to −14.2 eV, and can pull its centre too, which comes out at −4.49 eV, so neither is given as a value.", "The rest of the states lies in shells that aren't named, such as most elements' outer s, or in no orbital, as between the atoms. At the conduction-band bottom it is so large that the named shells are a poor description. Most metals' empty p shells aren't projected on, so their neighbours' counts and shares take in part of that weight.", "The remaining notes are on the crystal's structure and ground state.", "The crystal's relaxation moved far from the starting structure."]}, "run_times": {"this_property": ["Our DFT code, r²SCAN+rVV10 single point with density of states (13 atoms, 45 k-points, 490-point k-mesh for the density of states): 45 s on 16 vCPUs (Intel Xeon)."]}}